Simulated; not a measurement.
{"material": "amorphous Pr₂Si₂O₇ on GaP", "family": "amorphous insulators on silicon, germanium and other cubic channels", "design": {"channel": "GaP", "host": "Pr", "guest": "Si", "share": 0.5, "nitrogen": 0}, "what": "one cell of amorphous Pr₂Si₂O₇", "formula": "Pr18O63Si18", "method": "Quenched from the melt with the learned potential PET-MAD, which also gave the vibrations, and relaxed with its cell in r²SCAN (our DFT code). The gap with vibrations is from one snapshot, so its difference from the gap at rest is noisy. A gap is at Γ. It passes over one filled level for every 20 anions, and up to as many empty ones that are spread over fewer than ten atoms. The optical permittivity is from r²SCAN in VASP.", "check_against_measurements": {"summary": "This method failed its check, against internal photoemission from one group on 12 channels and photoemission from seven groups on silicon. Between channels, a change in the insulator's conduction edge over the channel's valence edge was 0.68 eV off (root mean square), where 0.5 was allowed and predicting no change gives 0.70. A change of insulator was 0.69 eV off for electrons, against 0.64, and 0.87 for holes, against 0.92. Without silica, both were about twice as far off as predicting no change. Against internal photoemission, the conduction edges of insulators other than silica lay 0.5 eV too low on silicon, on average, and 0.5 eV too high on germanium. Barriers for holes were 0.7 eV too high on average, and Al₂O₃'s and HfO₂'s on silicon 0.9 to 2.3 eV too high. Nine of the alloy channels weren't compared, SiGe among them. The channel's gap, which the barrier for electrons subtracts, is unchecked, as are the density, the permittivity and the bonds.", "properties": {}}, "known_limit": "Where our DFT code holds a lanthanide's 4f shell in the core, it uses pslibrary's PAW files with an added f projector. That projector was set by agreement with VASP, so a repeat in VASP isn't wholly independent.", "caveats": ["The learned potential treated Pr as La. DFT has Pr with its 4f shell in the core, so the edges leave out any 4f levels.", "By our own rule, a cell is partly crystallised if its cations' strongest Bragg peak is over half a perfect crystal's. Glassy ones have 0.15 to 0.4 of it, and some lie between.", "The hybrid's gaps of these glasses can miss those of real films by about 2 eV either way. Silica's is 9.9 eV against a measured 8.9 (Afanas'ev and Stesmans, 2000)."], "quench_ps": 13.8, "partly_crystallised": false, "density_g_cm3": 4.759, "optical_permittivity_zz": 3.224, "gap_ev": {"r2scan": 4.856, "hse06": 5.873, "dielectric_dependent_pbe0": 7.17, "dielectric_dependent_pbe0_with_vibrations": 6.72}, "cations": {"Pr": {"anions_around": 7.444, "median_bond_angstrom": 2.519}, "Si": {"anions_around": 4.0, "median_bond_angstrom": 1.63}}, "largest_force_left_ev_angstrom": 0.036, "structure_from_learned_potential": {"lattice_angstrom": [[11.301, 0.0, 0.0], [0.0, 11.301, 0.0], [0.0, 0.0, 11.301]], "sites_fractional": [["Si", 0.6416, 0.9404, 0.4706], ["Si", 0.6816, 0.6239, 0.9593], ["O", 0.4479, 0.8885, 0.0528], ["Pr", 0.9387, 0.6324, 0.39], ["Pr", 0.6439, 0.2154, 0.2432], ["O", 0.0796, 0.7579, 0.6519], ["Si", 0.8713, 0.0027, 0.6029], ["Pr", 0.7809, 0.0881, 0.9348], ["O", 0.2623, 0.1895, 0.3929], ["O", 0.2336, 0.8354, 0.0332], ["Si", 0.0563, 0.2324, 0.8583], ["O", 0.2991, 0.6994, 0.5841], ["O", 0.6388, 0.4043, 0.8572], ["Pr", 0.1504, 0.373, 0.392], ["O", 0.615, 0.3482, 0.6377], ["O", 0.1908, 0.1797, 0.8389], ["O", 0.8396, 0.1166, 0.1751], ["Si", 0.7144, 0.6774, 0.5295], ["O", 0.1235, 0.3823, 0.1807], ["O", 0.4552, 0.2734, 0.7917], ["Pr", 0.2658, 0.3594, 0.7461], ["Si", 0.347, 0.8091, 0.1241], ["O", 0.9466, 0.1248, 0.6012], ["O", 0.0667, 0.6326, 0.9286], ["O", 0.8748, 0.9375, 0.729], ["O", 0.866, 0.4483, 0.2541], ["O", 0.6252, 0.5161, 0.0464], ["O", 0.5219, 0.8452, 0.2577], ["Pr", 0.4033, 0.1174, 0.9587], ["O", 0.9679, 0.1251, 0.8665], ["Si", 0.8712, 0.3534, 0.3611], ["O", 0.1745, 0.9666, 0.4831], ["Pr", 0.5652, 0.1182, 0.6796], ["O", 0.0756, 0.1482, 0.1452], ["Pr", 0.9588, 0.4952, 0.069], ["Si", 0.341, 0.2219, 0.5087], ["Si", 0.5404, 0.3872, 0.754], ["Si", 0.0546, 0.9264, 0.4181], ["O", 0.5124, 0.3065, 0.0395], ["Pr", 0.4652, 0.7132, 0.7159], ["O", 0.2771, 0.2495, 0.0729], ["O", 0.475, 0.6319, 0.396], ["Si", 0.1906, 0.5964, 0.8703], ["Si", 0.1661, 0.6539, 0.6134], ["Pr", 0.9242, 0.7507, 0.7914], ["Si", 0.2298, 0.8478, 0.8882], ["O", 0.0347, 0.6338, 0.1931], ["O", 0.3158, 0.3614, 0.5399], ["O", 0.4874, 0.0725, 0.1742], ["O", 0.6019, 0.6709, 0.8549], ["O", 0.5733, 0.0611, 0.878], ["O", 0.6239, 0.0254, 0.3586], ["O", 0.6047, 0.6303, 0.6036], ["O", 0.8192, 0.597, 0.933], ["O", 0.5456, 0.4103, 0.2683], ["O", 0.4779, 0.2015, 0.4712], ["Si", 0.9644, 0.1283, 0.2371], ["Pr", 0.1396, 0.017, 0.6931], ["O", 0.0132, 0.0074, 0.3022], ["O", 0.2775, 0.7136, 0.8521], ["Si", 0.6314, 0.3744, 0.9987], ["O", 0.5149, 0.9373, 0.5429], ["O", 0.2588, 0.4879, 0.9301], ["O", 0.7425, 0.2991, 0.0438], ["O", 0.9653, 0.2425, 0.3276], ["O", 0.3143, 0.9429, 0.8248], ["O", 0.7327, 0.014, 0.5596], ["O", 0.9444, 0.4168, 0.4682], ["O", 0.0957, 0.879, 0.8574], ["O", 0.8402, 0.6803, 0.5957], ["O", 0.7499, 0.2971, 0.4093], ["O", 0.308, 0.143, 0.6236], ["O", 0.1718, 0.5583, 0.7276], ["O", 0.0598, 0.3105, 0.9822], ["O", 0.0698, 0.7977, 0.357], ["O", 0.7458, 0.1752, 0.7518], ["O", 0.0339, 0.3273, 0.753], ["Pr", 0.3885, 0.0046, 0.3752], ["Pr", 0.8449, 0.3033, 0.6462], ["O", 0.6906, 0.8053, 0.4594], ["O", 0.2868, 0.867, 0.2425], ["O", 0.6772, 0.7302, 0.0609], ["O", 0.2964, 0.4826, 0.3147], ["Pr", 0.3672, 0.4428, 0.1296], ["O", 0.3746, 0.6707, 0.1447], ["Pr", 0.0408, 0.8249, 0.1443], ["Pr", 0.5214, 0.4451, 0.4675], ["Si", 0.7701, 0.8353, 0.0981], ["Pr", 0.2855, 0.6781, 0.3656], ["O", 0.1268, 0.5801, 0.4944], ["O", 0.9402, 0.9201, 0.5049], ["O", 0.4468, 0.4921, 0.7275], ["O", 0.8328, 0.7891, 0.2168], ["Pr", 0.6075, 0.6436, 0.2541], ["O", 0.7288, 0.5866, 0.4162], ["O", 0.8671, 0.8698, 0.9996], ["Si", 0.5421, 0.9401, 0.1541], ["Si", 0.1395, 0.2676, 0.0979], ["O", 0.6772, 0.9489, 0.105]]}, "structure_after_r2scan": {"lattice_angstrom": [[11.227, 0.252, -0.154], [0.252, 11.033, 0.279], [-0.154, 0.279, 11.422]], "sites_fractional": [["Si", 0.6388, 0.9358, 0.4819], ["Si", 0.6893, 0.6324, 0.9562], ["O", 0.4438, 0.893, 0.0518], ["Pr", 0.9387, 0.6605, 0.4279], ["Pr", 0.6516, 0.2085, 0.2353], ["O", 0.0452, 0.7266, 0.6119], ["Si", 0.8653, 0.0032, 0.6031], ["Pr", 0.7846, 0.0865, 0.9338], ["O", 0.2547, 0.1796, 0.4014], ["O", 0.2249, 0.8395, 0.027], ["Si", 0.0556, 0.2442, 0.8637], ["O", 0.2894, 0.7107, 0.5722], ["O", 0.6373, 0.4058, 0.8473], ["Pr", 0.1463, 0.3756, 0.3845], ["O", 0.6065, 0.3483, 0.6309], ["O", 0.1959, 0.1938, 0.8546], ["O", 0.8397, 0.1134, 0.1925], ["Si", 0.7042, 0.659, 0.5349], ["O", 0.1261, 0.3879, 0.1757], ["O", 0.4565, 0.2717, 0.7872], ["Pr", 0.2644, 0.3593, 0.7373], ["Si", 0.3439, 0.8097, 0.1182], ["O", 0.938, 0.1268, 0.5971], ["O", 0.0768, 0.6282, 0.9215], ["O", 0.8725, 0.9325, 0.729], ["O", 0.8445, 0.4615, 0.2364], ["O", 0.6331, 0.5152, 0.0341], ["O", 0.5292, 0.8342, 0.2537], ["Pr", 0.4019, 0.1211, 0.9548], ["O", 0.9799, 0.1264, 0.8718], ["Si", 0.8628, 0.3722, 0.3522], ["O", 0.1623, 0.973, 0.5193], ["Pr", 0.5691, 0.1159, 0.6858], ["O", 0.0695, 0.1529, 0.147], ["Pr", 0.9744, 0.5249, 0.0826], ["Si", 0.3312, 0.2122, 0.5174], ["Si", 0.5359, 0.3894, 0.7463], ["Si", 0.0558, 0.9322, 0.4394], ["O", 0.5066, 0.313, 0.0287], ["Pr", 0.4603, 0.7169, 0.7051], ["O", 0.2767, 0.2416, 0.0831], ["O", 0.4754, 0.6262, 0.3855], ["Si", 0.2026, 0.5926, 0.8671], ["Si", 0.1661, 0.6478, 0.5995], ["Pr", 0.9285, 0.7345, 0.7811], ["Si", 0.2326, 0.8454, 0.8824], ["O", 0.0725, 0.6466, 0.2069], ["O", 0.309, 0.3582, 0.5354], ["O", 0.4879, 0.0728, 0.1715], ["O", 0.6058, 0.6937, 0.8546], ["O", 0.5805, 0.057, 0.8819], ["O", 0.6126, 0.0195, 0.3644], ["O", 0.5894, 0.6158, 0.598], ["O", 0.8272, 0.6019, 0.9271], ["O", 0.5503, 0.4062, 0.256], ["O", 0.4686, 0.1846, 0.4843], ["Si", 0.9668, 0.1384, 0.2455], ["Pr", 0.1278, 0.0419, 0.7074], ["O", 0.027, 0.0196, 0.3188], ["O", 0.292, 0.7089, 0.8565], ["Si", 0.6286, 0.3729, 0.9878], ["O", 0.5129, 0.9249, 0.5512], ["O", 0.269, 0.4738, 0.9258], ["O", 0.7331, 0.2776, 0.0355], ["O", 0.9652, 0.2596, 0.3216], ["O", 0.3124, 0.9512, 0.8318], ["O", 0.7237, 0.0203, 0.5628], ["O", 0.9418, 0.4327, 0.4544], ["O", 0.1026, 0.8618, 0.8226], ["O", 0.826, 0.6433, 0.6147], ["O", 0.7506, 0.3037, 0.4053], ["O", 0.2961, 0.1506, 0.6413], ["O", 0.18, 0.5645, 0.7256], ["O", 0.0526, 0.3243, 0.9822], ["O", 0.0846, 0.8058, 0.3766], ["O", 0.7503, 0.176, 0.7491], ["O", 0.028, 0.3302, 0.7457], ["Pr", 0.397, 0.0053, 0.3673], ["Pr", 0.836, 0.3126, 0.6333], ["O", 0.702, 0.8018, 0.48], ["O", 0.2844, 0.8664, 0.2351], ["O", 0.6983, 0.7239, 0.069], ["O", 0.3091, 0.466, 0.3149], ["Pr", 0.3648, 0.4389, 0.1246], ["O", 0.3753, 0.6664, 0.1382], ["Pr", 0.0525, 0.8483, 0.1684], ["Pr", 0.5014, 0.4313, 0.4528], ["Si", 0.7821, 0.8337, 0.1114], ["Pr", 0.28, 0.6683, 0.3522], ["O", 0.14, 0.5634, 0.4879], ["O", 0.9265, 0.9202, 0.5017], ["O", 0.4351, 0.4973, 0.7241], ["O", 0.8474, 0.7866, 0.233], ["Pr", 0.6143, 0.6185, 0.2455], ["O", 0.7305, 0.5844, 0.4179], ["O", 0.8809, 0.8766, 0.0198], ["Si", 0.5436, 0.9357, 0.1519], ["Si", 0.138, 0.2706, 0.097], ["O", 0.6803, 0.948, 0.109]]}, "run_times": ["r²SCAN and HSE06 on the channel's crystal in our DFT code (8 atoms): 15 s on 16 vCPUs (AMD EPYC).", "melt, quench and vibrations of the glass with PET-MAD, 6 runs (99 atoms): 2,233 to 3,428 s each on 4 vCPUs (AMD EPYC).", "r²SCAN relaxation of the glass in our DFT code, 6 runs (99 atoms): 174 to 683 s each on 16 vCPUs (AMD EPYC, Intel Xeon).", "levels of the glass in our DFT code, once with HSE06 and twice with dielectric-dependent PBE0, 6 runs (99 atoms): 172 to 386 s each on 16 vCPUs (AMD EPYC, Intel Xeon).", "melt and quench of the insulator on the channel with PET-MAD, 10 runs (221 atoms): 524 to 1,483 s each on 16 vCPUs (AMD EPYC, Intel Xeon).", "r²SCAN relaxation of the stack in our DFT code, 10 runs (221 atoms): 180 to 525 s each on 16 vCPUs (AMD EPYC, Intel Xeon)."]}